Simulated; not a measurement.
{"formula": "V2Si2O7", "space_group": "Fd-3m", "property": "lattice thermal conductivity", "of": {"temperature_K": 300}, "method": {"name": "the phonons' Boltzmann equation with three-phonon, four-phonon and isotope scattering but none by spins, and wave-like tunnelling between branches, on forces from r²SCAN+U", "program": "The DFT code, phono3py 4.13 and FourPhonon 1.3, with our own scripts for the force constants", "known_error": "In our test of r²SCAN near 300 K on 7 crystals with such strongly damped phonons, it was typically a factor of 1.4 from the measured value, and mostly too low. None of those was a metal or a magnet, or held hydrogen."}, "notes": ["The crystal is taken as perfectly ordered, and any mixing of its elements on one kind of site, as in a solid solution, would usually lower the conductivity, and greatly if their masses differ widely.", "The conductivity is a mean over directions, for the perfect lattice as it is at 0 K, whether or not that survives to this temperature.", "The force constants were fitted to the forces in 32 randomly displaced supercells, with Born charges found by perturbation theory with PBEsol+U, on the crystal as relaxed in that, with a U of 2.4 eV on V.", "The forces are those of the ferromagnetic state that was calculated, at 0 K. Heat that the spins carry is left out, and so is their scattering of phonons. That scattering would lower the lattice's part, above all where the spins are disordered. In our test at 300 K, MnF₂, MnO and MnTe, and NiO and Fe₂O₃ with a U, came out at 0.7 to 1.4 times their measured conductivities, but Cr₂O₃ at 3.4 times.", "The strongest bonds set the cubic forces' share, which says little of a loosely held atom.", "The carriers' medians are weighted by the heat that each mode carries, and that of the free path needn't be the product of the other two. These medians follow whichever modes still carry the heat, so more scattering can raise them.", "Branches are counted from the lowest at each wavevector.", "The phonons' mesh has 343 wavevectors, and a listed mode's share of the heat is that of all its equivalent wavevectors together. The modes nearest Γ also stand for the longer waves that the mesh misses, so their shares, and those of the lowest frequencies, depend on the mesh.", "Tunnelling between branches is in the conductivity, and is left out of the shares of the heat and of the medians.", "The heat capacity and the diffusivity too are the vibrations' alone.", "Wavevectors q are in the reciprocal axes of the conventional cell.", "The remaining notes are on the crystal's structure and ground state.", "In our tests on oxides, the gap in r²SCAN with a U missed measured ones by 0.5 eV on average, and was about as often too wide as too narrow.", "r²SCAN+U can choose the wrong magnetic order, or give one to a crystal that really has none."], "caution": "Some of these results are doubtful; see the notes after them.", "structure": {"origin_choice": 2, "cell": {"a": 9.124}, "sites": [["V", "16c", 0, 0, 0], ["Si", "16d", 0.5, 0.5, 0.5], ["O", "8a", 0.125, 0.125, 0.125], ["O", "48f", 0.4226, 0.125, 0.125]], "relaxed_in": "r²SCAN+U (U = 1 eV on V)", "starting_structure": "a calculated one from the Alexandria database"}, "values": {"conductivity_W_per_m_K": 3.9, "isotopically_pure_conductivity_W_per_m_K": 4.0, "conductivity_in_100_nm_grains_W_per_m_K": 3.5, "frequency_below_which_heat_is_carried_in_100_nm_grains_cm-1": {"50%": 198, "90%": 616}, "percent_of_heat_by_the_lowest_three_branches_in_100_nm_grains": 19, "lattice_thermal_diffusivity_mm2_per_s": 1.3, "isochoric_heat_capacity_MJ_per_m3_K": 3.07, "heat_carriers": {"median_free_path_nm": 2.8, "median_speed_km_per_s": 4.5, "median_lifetime_ps": 0.98, "percent_of_heat_capacity_that_carries_half_the_heat": 1.3}, "frequency_below_which_heat_is_carried_cm-1": {"50%": 145, "90%": 603}, "percent_of_heat_by_frequency_cm-1": {"0 to 100": 28, "100 to 200": 30, "200 to 300": 7, "300 to 400": 5, "400 to 500": 9, "500 to 600": 10, "600 to 700": 6, "over 700": 5}, "percent_of_heat_by_branch": {"1": 9, "2": 11, "3": 1, "4": 3, "5": 2, "6": 31, "7 to 66": 43}, "modes_that_carry_the_most_heat": [{"branch": 6, "at": "q = (2/7, 0, 0)", "equivalent_wavevectors": 6, "frequency_cm-1": 112, "speed_km_per_s": 10, "lifetime_ps": 7.1, "percent_of_heat": 16.2}, {"branch": 6, "at": "q = (1/7, 1/7, 1/7)", "equivalent_wavevectors": 8, "frequency_cm-1": 90, "speed_km_per_s": 9.5, "lifetime_ps": 2.7, "percent_of_heat": 7.8}, {"branch": 2, "at": "q = (1/7, 1/7, 1/7)", "equivalent_wavevectors": 8, "frequency_cm-1": 56, "speed_km_per_s": 5.7, "lifetime_ps": 6.3, "percent_of_heat": 6.7}, {"branch": 1, "at": "q = (1/7, 1/7, 1/7)", "equivalent_wavevectors": 8, "frequency_cm-1": 56, "speed_km_per_s": 5.7, "lifetime_ps": 6.3, "percent_of_heat": 6.7}, {"branch": 6, "at": "q = (2/7, 2/7, 0)", "equivalent_wavevectors": 12, "frequency_cm-1": 145, "speed_km_per_s": 8.6, "lifetime_ps": 1.5, "percent_of_heat": 4.2}, {"branch": 2, "at": "q = (2/7, 0, 0)", "equivalent_wavevectors": 6, "frequency_cm-1": 57, "speed_km_per_s": 4.9, "lifetime_ps": 3.0, "percent_of_heat": 1.6}, {"branch": 1, "at": "q = (2/7, 0, 0)", "equivalent_wavevectors": 6, "frequency_cm-1": 57, "speed_km_per_s": 4.9, "lifetime_ps": 3.0, "percent_of_heat": 1.6}, {"branch": 2, "at": "q = (2/7, 2/7, 0)", "equivalent_wavevectors": 12, "frequency_cm-1": 80, "speed_km_per_s": 5.0, "lifetime_ps": 1.6, "percent_of_heat": 1.4}], "heat_capacity_weighted_anharmonic_linewidth_percent_of_frequency": 5.6, "cubic_forces_at_classical_thermal_displacements_percent_of_harmonic": 10, "four_phonon_percent_of_heat_carrying_phonons_scattering": 11, "tunnelling_percent_of_conductivity": 29}, "ground_state": {"method": "r²SCAN+U", "program": "dft", "energy_above_hull_meV_per_atom": 75, "magnetic_order": "ferromagnetic"}, "notes_on_the_results": {"notes": ["The conductivity would be 13% higher without four-phonon scattering, and unchanged in the relaxation-time approximation.", "Our own correction for the longest sound waves, which phono3py's mesh samples poorly, gives 12% of the conductivity.", "The grains' walls are taken to scatter every phonon. The conductivity in grains includes 1.1 W/(m K) of tunnelling, which was calculated again with the walls' scattering added to the modes' widths.", "Tunnelling isn't calculated again for the mean values without four-phonon scattering and with one isotope of each element, but is held at 1.1 W/(m K).", "By the fitted force constants, the lowest optical mode at Γ is 72 cm⁻¹, with 99% of its kinetic energy on V; and the lowest mode of the waves that double the cell, at L, is 64 cm⁻¹, moving the atoms mostly across the wavevector, with 99% of its kinetic energy on V. A mode can be low because its atoms are heavy, so these shares needn't show which atom is held most loosely.", "At 300 K its phonons are strongly damped. Heat then also shifts their frequencies, which is left out, and can change the value by a third or more.", "A separate calculation of its harmonic spectrum, by frozen waves, found no imaginary mode at its own wavevectors.", "The remaining notes are on the crystal's structure and ground state.", "Another structure of this formula, one from the Materials Project in space group P-1, lies 30 meV per atom below the crystal."]}, "run_times": {"this_property": ["Drawing of randomly displaced supercells: 2 s on 4 vCPUs (Intel Xeon).", "r²SCAN+U single point, 36 runs (spin-polarised): from 18 s (66 atoms, 2×2×2 k-mesh) to 58 s (110 atoms, 9 k-points) on 16 vCPUs (AMD EPYC), summing to 18 min.", "PBEsol+U single point, 5 runs (22 atoms, spin-polarised): from 8 s (3×3×3 k-mesh, light settings) to 15 s (6×6×6 k-mesh) on 4 vCPUs (AMD EPYC), summing to 51 s.", "PBEsol+U search for the lowest filling of the orbitals, 2 runs (22 atoms, 16 k-points, spin-polarised, light settings): 5 s each on 4 vCPUs (AMD EPYC).", "PBEsol+U relaxation (22 atoms, 4×4×4 k-mesh, spin-polarised, 4 steps): 16 s on 4 vCPUs (AMD EPYC).", "PBEsol+U single point with band energies (22 atoms, 6×6×6 k-mesh, bands at 33 k-points, spin-polarised): 10 s on 16 vCPUs (AMD EPYC).", "PBEsol+U single point with band energies, 2 runs (22 atoms, 6×6×6 k-mesh, bands at 17 k-points, spin-polarised): 20 to 21 s each on 4 vCPUs (AMD EPYC).", "PBEsol+U DFPT permittivity and Born charges with their ground state (22 atoms, 5×5×5 k-mesh, further k-points of its own for the field's response, spin-polarised): 26 s on 16 vCPUs (AMD EPYC).", "phono3py and FourPhonon, phonon Boltzmann transport with three-phonon scattering and randomly sampled four-phonon processes, after a fit of force constants to given forces (22 atoms, 343 three-phonon q-points): 69 s on 16 vCPUs (Intel Xeon).", "Together these used 5.5 vCPU-hours."]}}